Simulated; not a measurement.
{"material": "monolayer GaS on Co(0001)", "family": "contacts to monolayer semiconductors", "design": {"channel": "GaS", "contact": "Co", "face": null}, "system": "monolayer GaS on Co(0001)", "channel": "GaS", "contact": "Co", "contact_structure": "hcp", "contact_face": "(0001)", "method": "One unstrained sheet on a slab of the contact, relaxed in r²SCAN+rVV10 by our DFT code, with 0.1 eV of Gaussian smearing, from a structure that the learned potential PET-MAD had chosen and relaxed. The free sheet's HSE06 band edges, with spin–orbit shifts from r²SCAN in VASP, are placed by the electrostatic potential at the sheet's innermost atoms. The values are the cells' weighted mean.", "check_against_measurements": {"summary": "Against published spectra of 18 monolayers on clean conductors (such as those of Bruix et al.), hole barriers were 0.20 eV off (root mean square, and 0.64 at worst), and the change from one channel to another 0.13 eV off, while three monolayer transistors' electron barriers (Xing et al. and Liu et al.) were 0.16 to 0.63 eV under the calculated ones. The change from one contact to another is much less sure: in those spectra it was 0.23 eV off, no better than predicting no change (0.20), and in devices, mostly of thicker flakes that were calculated as one sheet, it was 0.34 eV off against 0.42, a gain that rests on one laboratory's series, with only 5 of 14 large calculated changes measured at half their size or more. One more measured contact gave no result, as its relaxation didn't settle. A later comparison, with one spectrum each of MoSSe, WSSe, PtTe₂, phosphorene, arsenene and PbI₂ (such as that of Sakano et al.), was worse: their hole barriers were 0.38 eV off (0.73 for phosphorene), and a change of channel 0.41 eV, against 0.73 for predicting none. Beyond those, only the dichalcogenides of Mo and W, PtSe₂, InSe and GaSe were compared. The other properties, the metallic compounds and most of the other contacts weren't.", "properties": {"electron barrier": {"bar": "missed, with an error of 0.23 eV in a change of contact in spectra, against 0.20 for predicting no change, though it met the bar in devices and, over all the spectra, for a change of channel", "least_change_taken_as_resolved": "0.45 eV"}, "hole barrier": {"bar": "missed, with an error of 0.23 eV in a change of contact in spectra, against 0.20 for predicting no change, though it met the bar in devices and, over all the spectra, for a change of channel", "least_change_taken_as_resolved": "0.45 eV"}}, "failed": {"a barrier's change between two contacts, against spectra": "an error in a change of 0.23 eV, against a bar of 0.40 and 0.20 for predicting no change, though it beat that against devices"}}, "limits": "This is an ideal, clean and static contact to an undoped sheet, unlike a metal that is evaporated straight onto one. The free sheet's edges are moved rigidly, which leaves out the contact's screening of the gap and the mixing of their states. Barriers read from transistors can be far lower. Only pure Fe, Co and Ni have spin, and no charge density wave is looked for, though a contact's free top layer can relax into one. The sheet can shift one thin slab's work function by up to about 0.3 eV.", "caution": "Some of these results are doubtful; see the notes after them.", "definitions": "The electron barrier is the sheet's conduction edge less the Fermi level, and the hole barrier the Fermi level less its valence edge. The spacing is between the two facing planes of atoms. The work of separation parts the two without letting either relax.", "free_sheet": {"structure": "GaSe type", "lattice_A": [3.576, 3.576], "ionisation_energy_eV": 6.808, "electron_affinity_eV": 3.534}, "values": {"electron_barrier_eV": 0.635, "hole_barrier_eV": 2.639, "work_function_of_slab_underside_eV": 5.095, "vacuum_level_change_on_adding_sheet_eV": -0.92, "rigid_work_of_separation_J_per_m2": 0.858, "spacing_between_outer_planes_A": 2.255}, "cells": [{"contact_thickness": "5 planes", "contact_strains": [-0.001, -0.001], "area_A2": 99.67, "weight": 0.5, "values": {"electron_barrier_eV": 0.635, "hole_barrier_eV": 2.639, "work_function_of_slab_underside_eV": 5.09, "vacuum_level_change_on_adding_sheet_eV": -0.916, "rigid_work_of_separation_J_per_m2": 0.833, "spacing_between_outer_planes_A": 2.26}, "largest_force_eV_per_A": 0.027, "structure_from_learned_potential": {"cell_A": [[10.728, 0.0, 0.0], [-5.364, 9.291, 0.0], [0.0, 0.0, 28.49]], "symbols": ["Ga", "Ga", "S", "S", "Ga", "Ga", "S", "S", "Ga", "Ga", "S", "S", "Ga", "Ga", "S", "S", "Ga", "Ga", "S", "S", "Ga", "Ga", "S", "S", "Ga", "Ga", "S", "S", "Ga", "Ga", "S", "S", "Ga", "Ga", "S", "S", "Co", "Co", "Co", "Co", "Co", "Co", "Co", "Co", "Co", "Co", "Co", "Co", "Co", "Co", "Co", "Co", "Co", "Co", "Co", "Co", "Co", "Co", "Co", "Co", "Co", "Co", "Co", "Co", "Co", "Co", "Co", "Co", "Co", "Co", "Co", "Co", "Co", "Co", "Co", "Co", "Co", "Co", "Co", "Co", "Co", "Co", "Co", "Co", "Co", "Co", "Co", "Co", "Co", "Co", "Co", "Co", "Co", "Co", "Co", "Co", "Co", "Co", "Co", "Co", "Co", "Co", "Co", "Co", "Co", "Co", "Co", "Co", "Co", "Co", "Co", "Co", "Co", "Co", "Co", "Co", "Co", "Co", "Co", "Co", "Co", "Co", "Co", "Co", "Co", "Co", "Co", "Co", "Co", "Co", "Co"], "positions_A": [[8.712, -0.028, 20.304], [8.731, 0.021, 17.801], [8.69, 2.029, 21.419], [8.715, 2.103, 16.55], [6.906, 3.066, 20.313], [6.892, 3.037, 17.803], [6.901, 5.115, 21.458], [6.855, 5.107, 16.599], [5.139, 6.191, 20.375], [5.191, 6.196, 17.898], [5.103, 8.242, 21.475], [5.131, 8.218, 16.576], [12.279, -0.073, 20.37], [12.309, -0.182, 17.883], [12.288, 2.022, 21.422], [12.366, 1.928, 16.825], [10.489, 3.021, 20.328], [10.507, 2.95, 17.866], [10.483, 5.106, 21.389], [10.466, 5.057, 16.85], [8.672, 6.16, 20.356], [8.637, 6.128, 17.872], [8.698, 8.206, 21.49], [8.765, 8.12, 16.575], [15.8, -0.015, 20.356], [15.755, 0.025, 17.875], [15.856, 2.044, 21.454], [15.815, 2.026, 16.559], [14.082, 3.067, 20.353], [14.117, 3.074, 17.886], [14.048, 5.149, 21.408], [14.077, 5.186, 16.85], [12.256, 6.176, 20.323], [12.238, 6.202, 17.874], [12.261, 8.245, 21.388], [12.22, 8.3, 16.802], [-3.076, 8.321, 14.694], [-2.845, 5.831, 14.709], [-0.87, 7.349, 14.682], [1.164, 8.752, 14.726], [-0.529, 4.908, 14.734], [1.409, 6.346, 14.616], [3.398, 7.817, 14.636], [-0.271, 2.449, 14.644], [1.693, 3.913, 14.613], [3.63, 5.359, 14.737], [5.62, 6.885, 14.702], [0.001, -0.013, 14.675], [1.946, 1.515, 14.737], [3.977, 2.923, 14.693], [5.941, 4.424, 14.681], [4.232, 0.484, 14.667], [6.197, 1.943, 14.677], [8.211, 3.395, 14.69], [8.472, 0.982, 14.688], [-1.694, 8.476, 12.778], [-1.412, 6.031, 12.778], [0.565, 7.498, 12.778], [2.541, 8.964, 12.778], [0.847, 5.053, 12.778], [2.823, 6.52, 12.778], [4.799, 7.987, 12.778], [1.129, 2.608, 12.778], [3.105, 4.075, 12.778], [5.082, 5.542, 12.778], [-3.67, 7.009, 12.778], [1.412, 0.163, 12.778], [3.388, 1.63, 12.778], [5.364, 3.097, 12.778], [7.34, 4.564, 12.778], [5.646, 0.652, 12.778], [7.622, 2.119, 12.778], [-1.129, 3.586, 12.778], [9.881, 1.141, 12.778], [-3.105, 8.313, 10.833], [-2.823, 5.868, 10.833], [-0.847, 7.335, 10.833], [1.129, 8.802, 10.833], [-0.565, 4.89, 10.833], [1.412, 6.357, 10.833], [3.388, 7.824, 10.833], [-0.282, 2.445, 10.833], [1.694, 3.912, 10.833], [3.67, 5.379, 10.833], [5.646, 6.846, 10.833], [0.0, 0.0, 10.833], [1.976, 1.467, 10.833], [3.952, 2.934, 10.833], [5.928, 4.401, 10.833], [4.235, 0.489, 10.833], [6.211, 1.956, 10.833], [8.187, 3.423, 10.833], [8.469, 0.978, 10.833], [-1.694, 8.476, 8.886], [-1.412, 6.031, 8.886], [0.565, 7.498, 8.886], [2.541, 8.964, 8.886], [0.847, 5.053, 8.886], [2.823, 6.52, 8.886], [4.799, 7.987, 8.886], [1.129, 2.608, 8.886], [3.105, 4.075, 8.886], [5.082, 5.542, 8.886], [-3.67, 7.009, 8.886], [1.412, 0.163, 8.886], [3.388, 1.63, 8.886], [5.364, 3.097, 8.886], [7.34, 4.564, 8.886], [5.646, 0.652, 8.886], [7.622, 2.119, 8.886], [-1.129, 3.586, 8.886], [9.881, 1.141, 8.886], [-3.105, 8.313, 7.0], [-2.823, 5.868, 7.0], [-0.847, 7.335, 7.0], [1.129, 8.802, 7.0], [-0.565, 4.89, 7.0], [1.412, 6.357, 7.0], [3.388, 7.824, 7.0], [-0.282, 2.445, 7.0], [1.694, 3.912, 7.0], [3.67, 5.379, 7.0], [5.646, 6.846, 7.0], [0.0, 0.0, 7.0], [1.976, 1.467, 7.0], [3.952, 2.934, 7.0], [5.928, 4.401, 7.0], [4.235, 0.489, 7.0], [6.211, 1.956, 7.0], [8.187, 3.423, 7.0], [8.469, 0.978, 7.0]]}, "structure_after_dft": {"cell_A": [[10.728, 0.0, 0.0], [-5.364, 9.291, 0.0], [0.0, 0.0, 28.49]], "symbols": ["Ga", "Ga", "S", "S", "Ga", "Ga", "S", "S", "Ga", "Ga", "S", "S", "Ga", "Ga", "S", "S", "Ga", "Ga", "S", "S", "Ga", "Ga", "S", "S", "Ga", "Ga", "S", "S", "Ga", "Ga", "S", "S", "Ga", "Ga", "S", "S", "Co", "Co", "Co", "Co", "Co", "Co", "Co", "Co", "Co", "Co", "Co", "Co", "Co", "Co", "Co", "Co", "Co", "Co", "Co", "Co", "Co", "Co", "Co", "Co", "Co", "Co", "Co", "Co", "Co", "Co", "Co", "Co", "Co", "Co", "Co", "Co", "Co", "Co", "Co", "Co", "Co", "Co", "Co", "Co", "Co", "Co", "Co", "Co", "Co", "Co", "Co", "Co", "Co", "Co", "Co", "Co", "Co", "Co", "Co", "Co", "Co", "Co", "Co", "Co", "Co", "Co", "Co", "Co", "Co", "Co", "Co", "Co", "Co", "Co", "Co", "Co", "Co", "Co", "Co", "Co", "Co", "Co", "Co", "Co", "Co", "Co", "Co", "Co", "Co", "Co", "Co", "Co", "Co", "Co", "Co"], "positions_A": [[8.662, 0.002, 20.581], [8.641, 0.02, 18.143], [8.675, 2.068, 21.647], [8.674, 2.053, 16.918], [6.89, 3.096, 20.56], [6.898, 3.091, 18.118], [6.869, 5.158, 21.647], [6.837, 5.152, 16.922], [5.105, 6.23, 20.569], [5.123, 6.258, 18.127], [5.077, 8.27, 21.687], [5.101, 8.346, 16.98], [12.246, -0.004, 20.634], [12.252, -0.004, 18.207], [12.27, 2.082, 21.654], [12.326, 2.02, 17.004], [10.471, 3.065, 20.552], [10.484, 3.024, 18.111], [10.456, 5.144, 21.603], [10.431, 5.109, 17.025], [8.649, 6.186, 20.567], [8.635, 6.157, 18.125], [8.67, 8.236, 21.678], [8.606, 8.222, 16.979], [15.788, -0.0, 20.568], [15.758, 0.017, 18.127], [15.829, 2.066, 21.64], [15.862, 2.058, 16.915], [14.056, 3.102, 20.551], [14.092, 3.122, 18.109], [14.033, 5.178, 21.605], [14.062, 5.217, 17.022], [12.234, 6.201, 20.54], [12.22, 6.207, 18.107], [12.222, 8.257, 21.627], [12.193, 8.298, 17.007], [-3.063, 8.307, 14.761], [-2.838, 5.852, 14.71], [-0.854, 7.334, 14.665], [1.153, 8.766, 14.78], [-0.541, 4.904, 14.798], [1.412, 6.359, 14.646], [3.389, 7.83, 14.65], [-0.288, 2.427, 14.66], [1.694, 3.91, 14.644], [3.641, 5.372, 14.795], [5.653, 6.852, 14.67], [-0.001, -0.044, 14.762], [1.953, 1.498, 14.783], [3.97, 2.932, 14.685], [5.952, 4.429, 14.73], [4.229, 0.496, 14.661], [6.166, 1.951, 14.745], [8.2, 3.406, 14.683], [8.469, 1.017, 14.747], [-1.694, 8.476, 12.767], [-1.412, 6.031, 12.767], [0.565, 7.498, 12.767], [2.541, 8.964, 12.767], [0.847, 5.053, 12.767], [2.823, 6.52, 12.767], [4.799, 7.987, 12.767], [1.129, 2.608, 12.767], [3.105, 4.075, 12.767], [5.082, 5.542, 12.767], [-3.67, 7.009, 12.767], [1.412, 0.163, 12.767], [3.388, 1.63, 12.767], [5.364, 3.097, 12.767], [7.34, 4.564, 12.767], [5.646, 0.652, 12.767], [7.622, 2.119, 12.767], [-1.129, 3.586, 12.767], [9.881, 1.141, 12.767], [-3.105, 8.313, 10.746], [-2.823, 5.868, 10.746], [-0.847, 7.335, 10.746], [1.129, 8.802, 10.746], [-0.565, 4.89, 10.746], [1.412, 6.357, 10.746], [3.388, 7.824, 10.746], [-0.282, 2.445, 10.746], [1.694, 3.912, 10.746], [3.67, 5.379, 10.746], [5.646, 6.846, 10.746], [0.0, 0.0, 10.746], [1.976, 1.467, 10.746], [3.952, 2.934, 10.746], [5.928, 4.401, 10.746], [4.235, 0.489, 10.746], [6.211, 1.956, 10.746], [8.187, 3.423, 10.746], [8.469, 0.978, 10.746], [-1.694, 8.476, 8.716], [-1.412, 6.031, 8.716], [0.565, 7.498, 8.716], [2.541, 8.964, 8.716], [0.847, 5.053, 8.716], [2.823, 6.52, 8.716], [4.799, 7.987, 8.716], [1.129, 2.608, 8.716], [3.105, 4.075, 8.716], [5.082, 5.542, 8.716], [-3.67, 7.009, 8.716], [1.412, 0.163, 8.716], [3.388, 1.63, 8.716], [5.364, 3.097, 8.716], [7.34, 4.564, 8.716], [5.646, 0.652, 8.716], [7.622, 2.119, 8.716], [-1.129, 3.586, 8.716], [9.881, 1.141, 8.716], [-3.105, 8.313, 6.778], [-2.823, 5.868, 6.778], [-0.847, 7.335, 6.778], [1.129, 8.802, 6.778], [-0.565, 4.89, 6.778], [1.412, 6.357, 6.778], [3.388, 7.824, 6.778], [-0.282, 2.445, 6.778], [1.694, 3.912, 6.778], [3.67, 5.379, 6.778], [5.646, 6.846, 6.778], [0.0, 0.0, 6.778], [1.976, 1.467, 6.778], [3.952, 2.934, 6.778], [5.928, 4.401, 6.778], [4.235, 0.489, 6.778], [6.211, 1.956, 6.778], [8.187, 3.423, 6.778], [8.469, 0.978, 6.778]]}}, {"contact_thickness": "6 planes", "contact_strains": [-0.001, -0.001], "area_A2": 99.67, "weight": 0.5, "values": {"electron_barrier_eV": 0.635, "hole_barrier_eV": 2.639, "work_function_of_slab_underside_eV": 5.099, "vacuum_level_change_on_adding_sheet_eV": -0.925, "rigid_work_of_separation_J_per_m2": 0.883, "spacing_between_outer_planes_A": 2.251}, "largest_force_eV_per_A": 0.017, "structure_from_learned_potential": {"cell_A": [[10.728, 0.0, 0.0], [-5.364, 9.291, 0.0], [0.0, 0.0, 30.428]], "symbols": ["Ga", "Ga", "S", "S", "Ga", "Ga", "S", "S", "Ga", "Ga", "S", "S", "Ga", "Ga", "S", "S", "Ga", "Ga", "S", "S", "Ga", "Ga", "S", "S", "Ga", "Ga", "S", "S", "Ga", "Ga", "S", "S", "Ga", "Ga", "S", "S", "Co", "Co", "Co", "Co", "Co", "Co", "Co", "Co", "Co", "Co", "Co", "Co", "Co", "Co", "Co", "Co", "Co", "Co", "Co", "Co", "Co", "Co", "Co", "Co", "Co", "Co", "Co", "Co", "Co", "Co", "Co", "Co", "Co", "Co", "Co", "Co", "Co", "Co", "Co", "Co", "Co", "Co", "Co", "Co", "Co", "Co", "Co", "Co", "Co", "Co", "Co", "Co", "Co", "Co", "Co", "Co", "Co", "Co", "Co", "Co", "Co", "Co", "Co", "Co", "Co", "Co", "Co", "Co", "Co", "Co", "Co", "Co", "Co", "Co", "Co", "Co", "Co", "Co", "Co", "Co", "Co", "Co", "Co", "Co", "Co", "Co", "Co", "Co", "Co", "Co", "Co", "Co", "Co", "Co", "Co", "Co", "Co", "Co", "Co", "Co", "Co", "Co", "Co", "Co", "Co", "Co", "Co", "Co", "Co", "Co", "Co", "Co", "Co", "Co"], "positions_A": [[5.478, 9.106, 22.257], [5.462, 9.133, 19.808], [5.478, 11.173, 23.328], [5.44, 11.233, 18.741], [3.654, 12.204, 22.297], [3.61, 12.244, 19.815], [3.711, 14.265, 23.392], [3.667, 14.243, 18.494], [1.937, 15.29, 22.29], [1.975, 15.297, 19.824], [1.905, 17.372, 23.346], [1.938, 17.409, 18.786], [9.085, 9.124, 22.31], [9.141, 9.132, 19.834], [9.05, 11.174, 23.412], [9.077, 11.155, 18.517], [7.291, 12.196, 22.249], [7.312, 12.244, 19.746], [7.271, 14.254, 23.36], [7.297, 14.324, 18.493], [5.487, 15.287, 22.249], [5.47, 15.257, 19.739], [5.484, 17.338, 23.391], [5.441, 17.33, 18.538], [12.621, 9.089, 22.291], [12.59, 9.054, 19.809], [12.643, 11.134, 23.428], [12.714, 11.047, 18.516], [10.863, 12.15, 22.309], [10.896, 12.041, 19.821], [10.872, 14.244, 23.362], [10.951, 14.15, 18.764], [9.072, 15.243, 22.269], [9.092, 15.169, 19.806], [9.068, 17.328, 23.328], [9.055, 17.274, 18.786], [-3.145, 8.293, 16.675], [-2.799, 5.858, 16.631], [-0.834, 7.358, 16.62], [1.107, 8.765, 16.647], [-0.577, 4.877, 16.616], [1.436, 6.328, 16.628], [3.422, 7.841, 16.671], [-0.249, 2.395, 16.665], [1.696, 3.916, 16.627], [3.682, 5.383, 16.58], [5.645, 6.847, 16.552], [-0.004, -0.011, 16.555], [1.986, 1.46, 16.575], [3.952, 2.92, 16.615], [5.898, 4.449, 16.676], [4.208, 0.529, 16.64], [6.239, 1.965, 16.633], [8.185, 3.42, 16.606], [8.445, 0.993, 16.621], [-1.694, 8.476, 14.716], [-1.412, 6.031, 14.716], [0.565, 7.498, 14.716], [2.541, 8.964, 14.716], [0.847, 5.053, 14.716], [2.823, 6.52, 14.716], [4.799, 7.987, 14.716], [1.129, 2.608, 14.716], [3.105, 4.075, 14.716], [5.082, 5.542, 14.716], [-3.67, 7.009, 14.716], [1.412, 0.163, 14.716], [3.388, 1.63, 14.716], [5.364, 3.097, 14.716], [7.34, 4.564, 14.716], [5.646, 0.652, 14.716], [7.622, 2.119, 14.716], [-1.129, 3.586, 14.716], [9.881, 1.141, 14.716], [-3.105, 8.313, 12.772], [-2.823, 5.868, 12.772], [-0.847, 7.335, 12.772], [1.129, 8.802, 12.772], [-0.565, 4.89, 12.772], [1.412, 6.357, 12.772], [3.388, 7.824, 12.772], [-0.282, 2.445, 12.772], [1.694, 3.912, 12.772], [3.67, 5.379, 12.772], [5.646, 6.846, 12.772], [0.0, 0.0, 12.772], [1.976, 1.467, 12.772], [3.952, 2.934, 12.772], [5.928, 4.401, 12.772], [4.235, 0.489, 12.772], [6.211, 1.956, 12.772], [8.187, 3.423, 12.772], [8.469, 0.978, 12.772], [-1.694, 8.476, 10.834], [-1.412, 6.031, 10.834], [0.565, 7.498, 10.834], [2.541, 8.964, 10.834], [0.847, 5.053, 10.834], [2.823, 6.52, 10.834], [4.799, 7.987, 10.834], [1.129, 2.608, 10.834], [3.105, 4.075, 10.834], [5.082, 5.542, 10.834], [-3.67, 7.009, 10.834], [1.412, 0.163, 10.834], [3.388, 1.63, 10.834], [5.364, 3.097, 10.834], [7.34, 4.564, 10.834], [5.646, 0.652, 10.834], [7.622, 2.119, 10.834], [-1.129, 3.586, 10.834], [9.881, 1.141, 10.834], [-3.105, 8.313, 8.886], [-2.823, 5.868, 8.886], [-0.847, 7.335, 8.886], [1.129, 8.802, 8.886], [-0.565, 4.89, 8.886], [1.412, 6.357, 8.886], [3.388, 7.824, 8.886], [-0.282, 2.445, 8.886], [1.694, 3.912, 8.886], [3.67, 5.379, 8.886], [5.646, 6.846, 8.886], [0.0, 0.0, 8.886], [1.976, 1.467, 8.886], [3.952, 2.934, 8.886], [5.928, 4.401, 8.886], [4.235, 0.489, 8.886], [6.211, 1.956, 8.886], [8.187, 3.423, 8.886], [8.469, 0.978, 8.886], [-1.694, 8.476, 7.0], [-1.412, 6.031, 7.0], [0.565, 7.498, 7.0], [2.541, 8.964, 7.0], [0.847, 5.053, 7.0], [2.823, 6.52, 7.0], [4.799, 7.987, 7.0], [1.129, 2.608, 7.0], [3.105, 4.075, 7.0], [5.082, 5.542, 7.0], [-3.67, 7.009, 7.0], [1.412, 0.163, 7.0], [3.388, 1.63, 7.0], [5.364, 3.097, 7.0], [7.34, 4.564, 7.0], [5.646, 0.652, 7.0], [7.622, 2.119, 7.0], [-1.129, 3.586, 7.0], [9.881, 1.141, 7.0]]}, "structure_after_dft": {"cell_A": [[10.728, 0.0, 0.0], [-5.364, 9.291, 0.0], [0.0, 0.0, 30.428]], "symbols": ["Ga", "Ga", "S", "S", "Ga", "Ga", "S", "S", "Ga", "Ga", "S", "S", "Ga", "Ga", "S", "S", "Ga", "Ga", "S", "S", "Ga", "Ga", "S", "S", "Ga", "Ga", "S", "S", "Ga", "Ga", "S", "S", "Ga", "Ga", "S", "S", "Co", "Co", "Co", "Co", "Co", "Co", "Co", "Co", "Co", "Co", "Co", "Co", "Co", "Co", "Co", "Co", "Co", "Co", "Co", "Co", "Co", "Co", "Co", "Co", "Co", "Co", "Co", "Co", "Co", "Co", "Co", "Co", "Co", "Co", "Co", "Co", "Co", "Co", "Co", "Co", "Co", "Co", "Co", "Co", "Co", "Co", "Co", "Co", "Co", "Co", "Co", "Co", "Co", "Co", "Co", "Co", "Co", "Co", "Co", "Co", "Co", "Co", "Co", "Co", "Co", "Co", "Co", "Co", "Co", "Co", "Co", "Co", "Co", "Co", "Co", "Co", "Co", "Co", "Co", "Co", "Co", "Co", "Co", "Co", "Co", "Co", "Co", "Co", "Co", "Co", "Co", "Co", "Co", "Co", "Co", "Co", "Co", "Co", "Co", "Co", "Co", "Co", "Co", "Co", "Co", "Co", "Co", "Co", "Co", "Co", "Co", "Co", "Co", "Co"], "positions_A": [[5.459, 9.122, 22.52], [5.444, 9.13, 20.087], [5.449, 11.178, 23.606], [5.421, 11.22, 18.981], [3.649, 12.209, 22.547], [3.621, 12.23, 20.105], [3.691, 14.276, 23.616], [3.718, 14.267, 18.882], [1.918, 15.312, 22.529], [1.955, 15.332, 20.088], [1.894, 17.388, 23.584], [1.921, 17.428, 19.0], [9.057, 9.152, 22.548], [9.075, 9.179, 20.106], [9.032, 11.19, 23.667], [9.054, 11.265, 18.946], [7.253, 12.212, 22.559], [7.233, 12.234, 20.121], [7.264, 14.28, 23.624], [7.264, 14.266, 18.888], [5.479, 15.306, 22.534], [5.484, 15.299, 20.092], [5.457, 17.367, 23.623], [5.423, 17.362, 18.894], [12.601, 9.106, 22.544], [12.584, 9.078, 20.102], [12.622, 11.155, 23.656], [12.567, 11.141, 18.944], [10.836, 12.205, 22.608], [10.843, 12.203, 20.179], [10.86, 14.291, 23.63], [10.914, 14.232, 18.98], [9.061, 15.276, 22.531], [9.072, 15.235, 20.09], [9.044, 17.356, 23.581], [9.02, 17.322, 19.004], [-3.132, 8.303, 16.764], [-2.805, 5.864, 16.672], [-0.825, 7.36, 16.708], [1.113, 8.786, 16.691], [-0.604, 4.884, 16.718], [1.422, 6.341, 16.67], [3.408, 7.838, 16.767], [-0.258, 2.412, 16.751], [1.694, 3.949, 16.72], [3.666, 5.365, 16.651], [5.646, 6.843, 16.636], [-0.002, 0.003, 16.638], [1.978, 1.47, 16.643], [3.948, 2.895, 16.732], [5.906, 4.431, 16.755], [4.237, 0.498, 16.66], [6.251, 1.95, 16.731], [8.182, 3.428, 16.653], [8.462, 0.982, 16.658], [-1.694, 8.476, 14.766], [-1.412, 6.031, 14.766], [0.565, 7.498, 14.766], [2.541, 8.964, 14.766], [0.847, 5.053, 14.766], [2.823, 6.52, 14.766], [4.799, 7.987, 14.766], [1.129, 2.608, 14.766], [3.105, 4.075, 14.766], [5.082, 5.542, 14.766], [-3.67, 7.009, 14.766], [1.412, 0.163, 14.766], [3.388, 1.63, 14.766], [5.364, 3.097, 14.766], [7.34, 4.564, 14.766], [5.646, 0.652, 14.766], [7.622, 2.119, 14.766], [-1.129, 3.586, 14.766], [9.881, 1.141, 14.766], [-3.105, 8.313, 12.696], [-2.823, 5.868, 12.696], [-0.847, 7.335, 12.696], [1.129, 8.802, 12.696], [-0.565, 4.89, 12.696], [1.412, 6.357, 12.696], [3.388, 7.824, 12.696], [-0.282, 2.445, 12.696], [1.694, 3.912, 12.696], [3.67, 5.379, 12.696], [5.646, 6.846, 12.696], [0.0, 0.0, 12.696], [1.976, 1.467, 12.696], [3.952, 2.934, 12.696], [5.928, 4.401, 12.696], [4.235, 0.489, 12.696], [6.211, 1.956, 12.696], [8.187, 3.423, 12.696], [8.469, 0.978, 12.696], [-1.694, 8.476, 10.734], [-1.412, 6.031, 10.734], [0.565, 7.498, 10.734], [2.541, 8.964, 10.734], [0.847, 5.053, 10.734], [2.823, 6.52, 10.734], [4.799, 7.987, 10.734], [1.129, 2.608, 10.734], [3.105, 4.075, 10.734], [5.082, 5.542, 10.734], [-3.67, 7.009, 10.734], [1.412, 0.163, 10.734], [3.388, 1.63, 10.734], [5.364, 3.097, 10.734], [7.34, 4.564, 10.734], [5.646, 0.652, 10.734], [7.622, 2.119, 10.734], [-1.129, 3.586, 10.734], [9.881, 1.141, 10.734], [-3.105, 8.313, 8.666], [-2.823, 5.868, 8.666], [-0.847, 7.335, 8.666], [1.129, 8.802, 8.666], [-0.565, 4.89, 8.666], [1.412, 6.357, 8.666], [3.388, 7.824, 8.666], [-0.282, 2.445, 8.666], [1.694, 3.912, 8.666], [3.67, 5.379, 8.666], [5.646, 6.846, 8.666], [0.0, 0.0, 8.666], [1.976, 1.467, 8.666], [3.952, 2.934, 8.666], [5.928, 4.401, 8.666], [4.235, 0.489, 8.666], [6.211, 1.956, 8.666], [8.187, 3.423, 8.666], [8.469, 0.978, 8.666], [-1.694, 8.476, 6.741], [-1.412, 6.031, 6.741], [0.565, 7.498, 6.741], [2.541, 8.964, 6.741], [0.847, 5.053, 6.741], [2.823, 6.52, 6.741], [4.799, 7.987, 6.741], [1.129, 2.608, 6.741], [3.105, 4.075, 6.741], [5.082, 5.542, 6.741], [-3.67, 7.009, 6.741], [1.412, 0.163, 6.741], [3.388, 1.63, 6.741], [5.364, 3.097, 6.741], [7.34, 4.564, 6.741], [5.646, 0.652, 6.741], [7.622, 2.119, 6.741], [-1.129, 3.586, 6.741], [9.881, 1.141, 6.741]]}}], "notes_on_the_results": {"notes": ["some of the sheet's atoms lie about a bond's length from the contact's, so mixed states may lie in its gap"]}, "run_times": ["starting structure from the learned potential PET-MAD, 2 runs (131 to 150 atoms): 129 to 145 s each on 16 vCPUs (AMD EPYC).", "r²SCAN+rVV10 relaxation in our DFT code, 2 runs (131 to 150 atoms): 3,689 to 4,053 s each on 60 vCPUs (AMD EPYC).", "r²SCAN+rVV10 single point in our DFT code, 2 runs (131 to 150 atoms): 1,892 to 6,379 s each on 60 vCPUs (AMD EPYC).", "r²SCAN+rVV10 single points on the whole and its two parts in our DFT code, 2 runs (131 to 150 atoms): 1,372 to 2,641 s each on 60 vCPUs (AMD EPYC)."]}